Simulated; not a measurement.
{"formula": "C5H11N2O5P", "space_group": "P-1", "property": "refractive index and optical absorption", "method": {"name": "r²SCAN+rVV10 by independent particles, moved to HSE06's gap, without excitons, local fields, phonons or spin–orbit coupling", "program": "dft", "known_error": "In our tests on three crystals of molecules or rare-gas atoms the refractive index was 6 to 9% too high, partly because their relaxed cells are denser than the measured ones."}, "notes": ["Local fields, which are strong in a molecule or a molecular ion, would lower the index most along its bonds, and can halve the birefringence, though they hardly changed a carbonate's.", "The onsets rest on HSE06's gap, which is too narrow in such crystals, and leave out excitons, which lower a real edge and so take back much of that error, or reverse it. In our two tests, that gap lay 0.3 and 0.4 eV above the measured edge of absorption.", "Coordinates of k are in the reciprocal axes of the conventional cell.", "The remaining notes are on the crystal's structure and ground state.", "In a crystal of molecules, the gap in r²SCAN+rVV10 was typically 35 to 45% narrower than by G₀W₀ in our tests."], "values": {"refractive_index_at_long_wavelengths": 1.66, "electronic_permittivity": 2.75, "refractive_index_at_589_nm": 1.69, "refractive_index_at_589_nm_by_polarisation": {"at 28° from a": 1.5, "at 32° from c": 1.68, "at 48° from b": 1.88}, "birefringence_at_long_wavelengths": 0.331, "birefringence_at_589_nm": 0.379, "abbe_number": 27, "onset_of_direct_absorption_at_1_per_μm_eV": 4.64, "onset_above_band_gap_eV": 0.1, "onset_of_direct_absorption_at_10_per_μm_eV": 4.89, "direct_absorption_at_589_nm_per_μm": 0, "efficiency_of_an_ideal_solar_cell_0.5_μm_thick_by_direct_absorption_percent": 0.0}, "structure": {"cell": {"a": 7.135, "b": 7.724, "c": 8.795, "alpha": 78.44, "beta": 72.47, "gamma": 68.8}, "sites": [["C", "2i", 0.0648, 0.1968, 0.0308], ["C", "2i", 0.1819, 0.0261, 0.0859], ["C", "2i", 0.2543, 0.1489, 0.7648], ["C", "2i", 0.3419, 0.9078, 0.9761], ["C", "2i", 0.3758, 0.9763, 0.8117], ["H", "2i", 0.0024, 0.3823, 0.8326], ["H", "2i", 0.0616, 0.7096, 0.8901], ["H", "2i", 0.1264, 0.3534, 0.3149], ["H", "2i", 0.1506, 0.982, 0.2133], ["H", "2i", 0.1725, 1.025, 0.4862], ["H", "2i", 0.2434, 0.4979, 0.2881], ["H", "2i", 0.2725, 0.207, 0.6408], ["H", "2i", 0.4222, 0.5171, 0.6495], ["H", "2i", 0.434, 0.6953, 0.1439], ["H", "2i", 0.4183, 0.3356, 0.056], ["H", "2i", 0.496, 0.8925, 0.7225], ["P", "2i", 0.2205, 0.7241, 0.5074], ["O", "2i", 0.0114, 0.2203, 0.4694], ["O", "2i", 0.1899, 0.4358, 0.2311], ["O", "2i", 0.2733, 0.6022, 0.6651], ["O", "2i", 0.2875, 0.9013, 0.4893], ["O", "2i", 0.3516, 0.6132, 0.3654], ["N", "2i", 0.1011, 0.2564, 0.8729], ["N", "2i", 0.4558, 0.7376, 0.0246]], "relaxed_in": "r²SCAN+rVV10", "starting_structure": "a measured one from the Crystallography Open Database"}, "ground_state": {"method": "r²SCAN+rVV10", "program": "dft", "energy_above_hull_meV_per_atom": 112, "magnetic_order": "none"}, "notes_on_the_results": {"notes": ["Every transition is moved up by 0.82 eV, which makes the least direct gap 4.64 eV, as in HSE06. The band gap in HSE06 is 4.54 eV, and without phonons nothing is absorbed between the two.", "The transition across r²SCAN+rVV10's least direct gap, at the zone-boundary point k = (0.5, 0.5, 0.5), is forbidden or nearly so: its Kane energy 2|p|²/m is under 0.01 eV. The first transition at that point whose mean Kane energy is 1 eV or more lies 0.44 eV higher.", "Some polarisation reaches 1 per μm at 4.64 eV, and at 4.88 eV all of them do, a spread of 0.24 eV. The first polarisation lies at 40° from b and the last at 24° from a, 85° apart.", "Up to 12 eV, the mean ε₂, smoothed by 0.1 eV, has peaks of 4.9 at 5.1 eV, 3.2 at 6.2 eV, 1.2 at 6.9 eV and 1.5 at 8.8 eV."]}, "run_times": {"this_property": ["HSE06 single point with band energies (48 atoms, 18 k-points, bands at 6 k-points): 23 s on 16 vCPUs (AMD EPYC).", "r²SCAN+rVV10 single point with independent-particle optics (48 atoms, 48 k-points, 185 bands, k·p interpolation between the k-points): 40 s on 16 vCPUs (AMD EPYC).", "r²SCAN+rVV10 single point with independent-particle optics (48 atoms, 48 k-points, 1 k-point for the optics, 71 empty bands): 22 s on 16 vCPUs (AMD EPYC).", "Together these used 23 vCPU-minutes."]}}